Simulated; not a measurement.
{"material": "amorphous SiO₂/largely crystalline HfO₂ with an oxide layer of 75% Mg and 25% Pr", "family": "dipole layers between amorphous silica and largely crystalline hafnia", "design": {"dopant": "Mg", "codopant": "Pr", "share": 25}, "added_cations_1e14_per_cm2": {"Mg": 5.44, "Pr": 1.81}, "method": "Learned potentials made this structure. NEP89 quenched the two films, and PET-MAD relaxed them, and then, with every mass set to 25 u, melted the middle of the stack at 5000 K, held it at 3200 K for 4.5 ps, cooled it to 1400 K in 9 ps and then to 100 K, and relaxed it. r²SCAN in our DFT code at 500 eV (PAW, Γ point, dipole correction) then relaxed it for up to 12 steps, towards 0.12 eV/Å. Atoms tagged 0 stayed where the potentials put them, and those tagged 2 moved as one body. The undoped stacks' and crystalline oxides' values were calculated beforehand in our DFT code, with the same PAW files. A threshold shift is the vacuum step of a blank, which is the same stack with a layer of HfO₂, less this stack's. The learned potential is poor for open 4f shells, so it melted La in place of Pr, and only the DFT relaxation tells the two apart. There Pr is trivalent, with its 4f electrons held in the core, so their levels are left out of the gap.", "check_against_measurements": "This method missed its check: for six elements, differences between mean shifts were 0.32 V off, where 0.25 was allowed and predicting no change gives 0.44. That supports a large change's direction, and not its size. The other quantities are unchecked. No measured shift was compared for Pr.", "limits": "There is no silicon channel, gate metal or fixed charge, and the layer was put at the interface by hand. The potentials have no explicit long-range electrostatics. PET-MAD's energies favour large dipoles more than r²SCAN's do, so it probably exaggerates differences between layers. The slab's free faces can set its gap. The melt's height is fixed by an assumed volume for each oxide, which the added thickness mostly repeats.", "note": "This is one small glass. Its step scatters from glass to glass by 0.6 to 1.2 V, depending on the layer, so only the mean of many is a prediction. A state's shares are as our DFT code divides it among the atoms, and another division would give other shares.", "caution": "Some of these results are doubtful; see the notes after them.", "zero_of_the_shifts": "The blank only adds HfO₂ to HfO₂, which should shift nothing, yet its vacuum step lies 0.26 ± 0.05 V from that of the stack with no layer, for an unknown cause. So the zero of these shifts is unsure by about that much, and those from the blank were mostly more negative than the measured ones.", "threshold_shift_of_all_cells_V": {"mean": -0.412, "standard_error": 0.072, "cells": 128, "mean_from_the_stack_with_no_layer": -0.147}, "r2SCAN": {"vacuum_step_hafnia_less_silica_eV": -0.416, "slab_gap_eV": 4.126, "highest_filled_state_shares": {"O": 0.96, "Si": 0.0, "Hf": 0.04, "Pr": 0.0, "Mg": 0.0}, "lowest_empty_state_shares": {"O": 0.66, "Si": 0.23, "Hf": 0.04, "Pr": 0.01, "Mg": 0.06}, "threshold_shift_V": -1.201, "largest_force_left_eV_per_angstrom": 0.14, "dopants": {"Mg": {"effective_coordination_number": 4.06, "oxygen_bond_angstrom": 2.028, "share_of_its_oxygens_on_Si": 0.52, "share_of_its_oxygens_on_Hf": 0.61}, "Pr": {"effective_coordination_number": 6.31, "oxygen_bond_angstrom": 2.488, "share_of_its_oxygens_on_Si": 0.47, "share_of_its_oxygens_on_Hf": 0.6}}, "Si_O_Si_bridges": 40, "oxygens_on_one_Si": 16, "O_O_bonds": 0}, "structure_from_the_learned_potentials": {"cell_angstrom": [10.5, 10.5, 28.0], "elements": "O O O O Si O Si O O O O O Si O O Si Si Si O Si Si O O O Si O Si O O Si O O O Si O O O O O Si Si O O Si O O O O O Si Si O O O O O O Si Si O Si O O O Si Si O O Si O O Si O O Hf Hf O O O O O O O O O Hf Hf O Hf O Hf Hf Hf Hf O O Hf O Hf O O O O O O O O Hf Hf O Hf Hf Hf O O O Hf O O O O O O Hf O Hf O O O O O O Hf Hf O O O Hf O O O O Hf Hf Pr Mg Pr O O Mg O O Mg O O Mg O O Mg O Mg", "tags": "10110000110111101011100100001110110111110001000101110100000011100101001011211212112221121211122221221211121222221122222121121111121221211112221211111111111111111", "positions_angstrom": [[5.528, 1.772, 10.055], [8.443, 6.073, 7.663], [8.786, 3.389, 11.709], [5.601, 10.368, 12.03], [9.724, 2.888, 8.145], [2.887, 0.908, 7.849], [4.263, 3.494, 6.817], [10.034, 6.24, 5.653], [1.239, 9.509, 9.546], [3.336, 3.123, 11.009], [4.219, 4.968, 6.15], [10.388, 6.484, 9.956], [6.581, 6.606, 10.974], [3.688, 9.004, 9.018], [5.956, 5.858, 14.762], [7.697, 0.242, 5.674], [4.007, 2.318, 9.81], [8.454, 5.959, 6.03], [0.082, 1.444, 11.544], [1.363, 7.156, 15.886], [6.5, 7.031, 15.703], [3.634, 6.554, 8.012], [2.22, 6.694, 5.848], [7.114, 3.839, 13.674], [1.938, 1.7, 6.763], [7.77, 4.581, 5.44], [6.352, 8.117, 5.934], [4.83, 7.526, 5.79], [7.817, 5.915, 10.117], [6.364, 0.528, 10.753], [7.858, 0.935, 11.341], [3.028, 2.708, 6.061], [8.934, 8.832, 8.931], [9.148, 5.718, 9.143], [8.655, 2.882, 6.957], [9.154, 2.013, 9.381], [0.713, 7.68, 12.023], [5.426, 7.234, 16.985], [2.68, 6.855, 10.381], [9.175, 1.941, 11.031], [7.491, 9.409, 8.317], [9.236, 10.458, 5.231], [0.541, 7.594, 7.748], [2.652, 10.261, 9.075], [6.641, 9.567, 5.202], [3.904, 3.24, 8.409], [10.012, 4.357, 8.779], [6.632, 9.925, 9.579], [6.643, 8.289, 7.517], [3.851, 7.405, 9.368], [8.743, 4.054, 13.209], [1.542, 5.181, 11.897], [7.672, 0.173, 7.308], [0.216, 6.961, 17.084], [0.144, 10.117, 7.516], [0.609, 8.67, 5.347], [5.844, 3.1, 6.646], [0.024, 8.908, 8.596], [0.727, 7.261, 6.148], [7.322, 1.73, 5.122], [5.787, 4.817, 13.522], [4.509, 1.955, 15.443], [4.256, 4.31, 13.534], [1.306, 0.767, 5.591], [0.179, 10.134, 5.885], [1.17, 6.472, 11.02], [0.671, 2.4, 7.564], [9.876, 3.411, 14.167], [3.73, 6.478, 6.414], [7.495, 7.1, 5.388], [5.835, 5.503, 11.978], [7.357, 3.101, 6.029], [5.117, 5.586, 19.248], [2.398, 1.202, 13.677], [7.504, 7.2, 22.45], [1.162, 3.748, 18.676], [2.254, 3.415, 16.793], [8.652, 1.95, 22.878], [4.884, 3.806, 17.4], [8.978, 3.701, 21.065], [2.79, 7.125, 16.638], [7.792, 0.462, 16.971], [3.402, 5.446, 22.875], [1.004, 3.697, 20.872], [0.965, 8.949, 22.83], [1.244, 0.182, 18.692], [9.08, 2.014, 17.671], [8.653, 8.948, 22.878], [6.392, 3.69, 18.712], [6.252, 3.702, 20.865], [7.137, 9.324, 13.26], [3.736, 2.09, 17.454], [1.289, 7.153, 18.864], [7.504, 3.7, 22.451], [3.408, 8.954, 22.874], [6.211, 8.951, 22.819], [4.844, 8.952, 21.344], [2.602, 0.289, 17.023], [10.095, 8.95, 21.356], [3.407, 1.95, 22.874], [7.95, 6.832, 16.424], [3.723, 3.7, 21.057], [7.644, 1.929, 19.112], [6.484, 8.398, 14.856], [2.434, 8.862, 18.573], [3.728, 7.201, 21.065], [10.374, 5.526, 19.265], [4.843, 1.952, 21.344], [7.507, 0.199, 22.451], [0.963, 1.952, 22.832], [10.095, 1.951, 21.357], [2.257, 3.699, 22.454], [6.549, 0.119, 18.795], [10.449, 8.954, 19.139], [8.976, 7.203, 21.059], [6.207, 5.451, 22.822], [2.257, 7.2, 22.455], [6.254, 7.199, 20.863], [1.006, 7.203, 20.871], [7.422, 3.079, 16.844], [3.727, 0.203, 21.058], [7.577, 5.397, 18.67], [7.63, 8.844, 18.607], [2.262, 0.2, 22.456], [5.292, 0.292, 17.184], [6.514, 7.119, 18.819], [10.353, 1.928, 19.26], [2.324, 1.995, 18.948], [6.676, 0.565, 14.242], [0.959, 5.454, 22.823], [10.447, 0.489, 17.12], [8.649, 5.453, 22.874], [4.841, 5.45, 21.346], [3.932, 9.119, 17.104], [6.211, 1.953, 22.818], [8.987, 8.82, 13.876], [2.352, 5.431, 18.723], [6.408, 1.606, 15.836], [5.121, 8.954, 19.117], [8.98, 0.2, 21.065], [1.006, 0.199, 20.875], [6.255, 0.199, 20.865], [10.154, 7.241, 13.567], [10.091, 5.453, 21.35], [9.156, 9.023, 16.806], [9.198, 5.499, 17.567], [1.64, 3.558, 14.558], [1.006, 6.06, 14.752], [3.791, 9.487, 15.155], [4.379, 0.552, 13.935], [10.106, 3.74, 17.331], [5.078, 1.916, 19.167], [3.945, 5.549, 17.584], [7.064, 7.854, 11.863], [5.302, 7.037, 10.004], [1.981, 10.291, 15.068], [9.001, 5.692, 13.161], [0.883, 8.555, 15.171], [1.947, 1.546, 11.779], [3.078, 0.871, 10.205], [3.49, 4.856, 11.794]]}, "structure_after_r2SCAN": {"cell_angstrom": [10.5, 10.5, 28.0], "elements": "O O O O Si O Si O O O O O Si O O Si Si Si O Si Si O O O Si O Si O O Si O O O Si O O O O O Si Si O O Si O O O O O Si Si O O O O O O Si Si O Si O O O Si Si O O Si O O Si O O Hf Hf O O O O O O O O O Hf Hf O Hf O Hf Hf Hf Hf O O Hf O Hf O O O O O O O O Hf Hf O Hf Hf Hf O O O Hf O O O O O O Hf O Hf O O O O O O Hf Hf O O O Hf O O O O Hf Hf Pr Mg Pr O O Mg O O Mg O O Mg O O Mg O Mg", "tags": "10110000110111101011100100001110110111110001000101110100000011100101001011211212112221121211122221221211121222221122222121121111121221211112221211111111111111111", "positions_angstrom": [[5.576, 1.875, 9.907], [8.443, 6.073, 7.663], [8.682, 3.37, 11.599], [5.578, 10.649, 11.952], [9.724, 2.888, 8.145], [2.887, 0.908, 7.849], [4.263, 3.494, 6.817], [10.034, 6.24, 5.653], [1.221, 9.539, 9.553], [3.421, 3.217, 10.986], [4.219, 4.968, 6.15], [10.439, 6.475, 9.894], [6.68, 6.758, 10.885], [3.65, 9.016, 9.049], [6.209, 6.181, 14.491], [7.697, 0.242, 5.674], [4.027, 2.363, 9.791], [8.454, 5.959, 6.03], [0.081, 1.483, 11.476], [1.676, 7.652, 15.425], [6.874, 7.456, 15.197], [3.634, 6.554, 8.012], [2.22, 6.694, 5.848], [7.071, 3.922, 13.611], [1.938, 1.7, 6.763], [7.77, 4.581, 5.44], [6.352, 8.117, 5.934], [4.83, 7.526, 5.79], [7.86, 5.965, 10.057], [6.34, 0.623, 10.612], [7.894, 0.855, 11.182], [3.028, 2.708, 6.061], [8.927, 8.844, 8.931], [9.175, 5.731, 9.118], [8.655, 2.882, 6.957], [9.141, 1.989, 9.33], [0.669, 7.652, 11.959], [5.908, 7.697, 16.535], [2.743, 6.778, 10.424], [9.169, 1.94, 10.966], [7.491, 9.409, 8.317], [9.236, 10.458, 5.231], [0.541, 7.594, 7.748], [2.637, 10.293, 9.104], [6.641, 9.567, 5.202], [3.904, 3.24, 8.409], [10.012, 4.357, 8.779], [6.55, 9.949, 9.511], [6.643, 8.289, 7.517], [3.862, 7.416, 9.37], [8.71, 4.105, 13.066], [1.509, 5.11, 11.859], [7.672, 0.173, 7.308], [0.578, 7.532, 16.688], [0.144, 10.117, 7.516], [0.609, 8.67, 5.347], [5.844, 3.1, 6.646], [0.024, 8.908, 8.596], [0.727, 7.261, 6.148], [7.322, 1.73, 5.122], [5.826, 5.062, 13.401], [5.013, 2.381, 14.912], [4.265, 4.715, 13.426], [1.306, 0.767, 5.591], [0.179, 10.134, 5.885], [1.158, 6.44, 11.016], [0.671, 2.4, 7.564], [9.741, 3.421, 14.078], [3.73, 6.478, 6.414], [7.495, 7.1, 5.388], [6.011, 5.627, 11.865], [7.357, 3.101, 6.029], [5.617, 6.078, 18.722], [2.44, 1.776, 13.564], [8.011, 7.753, 21.923], [1.706, 4.291, 18.186], [2.837, 4.014, 16.381], [9.159, 2.503, 22.351], [5.435, 4.31, 16.833], [9.485, 4.254, 20.538], [3.137, 7.544, 16.092], [8.302, 1.054, 16.45], [3.909, 5.999, 22.348], [1.512, 4.25, 20.345], [1.472, 9.502, 22.303], [1.733, 0.745, 18.201], [9.571, 2.564, 17.097], [9.16, 9.501, 22.351], [6.916, 4.262, 18.172], [6.76, 4.255, 20.338], [7.427, 9.728, 12.904], [4.275, 2.606, 16.976], [1.79, 7.683, 18.352], [8.012, 4.253, 21.924], [3.915, 9.506, 22.347], [6.719, 9.504, 22.292], [5.351, 9.505, 20.818], [3.127, 0.858, 16.644], [10.603, 9.504, 20.829], [3.914, 2.504, 22.347], [8.482, 7.293, 15.508], [4.231, 4.253, 20.53], [8.184, 2.481, 18.595], [6.583, 8.81, 14.392], [2.929, 9.359, 18.036], [4.235, 7.754, 20.538], [10.867, 5.997, 18.739], [5.35, 2.505, 20.817], [8.014, 0.752, 21.924], [1.47, 2.505, 22.306], [10.602, 2.504, 20.83], [2.764, 4.252, 21.928], [7.051, 0.683, 18.242], [10.94, 9.574, 18.61], [9.484, 7.756, 20.533], [6.714, 6.004, 22.295], [2.764, 7.753, 21.928], [6.761, 7.752, 20.336], [1.513, 7.756, 20.344], [7.949, 3.675, 16.393], [4.234, 0.756, 20.531], [8.067, 6.02, 18.029], [8.099, 9.349, 17.988], [2.769, 0.753, 21.929], [5.785, 0.773, 16.655], [6.95, 7.684, 18.343], [10.86, 2.469, 18.685], [2.859, 2.562, 18.488], [7.384, 0.981, 13.838], [1.467, 6.008, 22.296], [11.035, 1.046, 16.464], [9.157, 6.006, 22.347], [5.348, 6.003, 20.82], [4.4, 9.656, 16.589], [6.718, 2.506, 22.291], [9.192, 9.149, 13.578], [2.868, 5.988, 18.276], [6.942, 2.243, 15.197], [5.628, 9.495, 18.631], [9.487, 0.753, 20.538], [1.513, 0.752, 20.348], [6.762, 0.752, 20.338], [9.988, 7.342, 13.474], [10.598, 6.006, 20.823], [9.628, 9.604, 16.258], [9.729, 5.999, 17.041], [1.582, 3.961, 14.44], [1.1, 6.444, 14.476], [3.948, 9.978, 14.724], [4.455, 1.006, 13.591], [10.725, 4.262, 16.67], [5.616, 2.449, 18.624], [4.387, 5.992, 17.018], [7.241, 8.053, 11.638], [5.344, 7.129, 9.953], [2.092, 10.848, 14.912], [8.99, 5.712, 12.927], [1.169, 9.046, 14.782], [1.916, 1.876, 11.7], [3.084, 0.945, 10.203], [3.49, 5.015, 11.668]]}, "notes_on_the_results": {"known_limit": "Where our DFT code holds a lanthanide's 4f shell in the core, it uses pslibrary's PAW files with an added f projector. That projector was set by agreement with VASP, so a repeat in VASP isn't wholly independent. "}, "run_times": ["melt and quench of 2 cells with the learned potential PET-MAD, 64 runs (161 atoms): 2,188 to 4,863 s each on 4 vCPUs (AMD EPYC, Intel Xeon).", "r²SCAN relaxation in our DFT code, 128 runs (161 atoms): 121 to 919 s each on 16 vCPUs (AMD EPYC, Intel Xeon).", "HSE06 single point in our DFT code, 4 runs (161 atoms): 596 to 662 s each on 16 vCPUs (AMD EPYC)."]}